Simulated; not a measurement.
{"formula": "Rb2CuI2Cl2", "space_group": "Cmce", "property": "relaxed structure and formation energy", "method": {"name": "r²SCAN+U+rVV10 (U = 3 eV on Cu)", "program": "dft", "known_error": "On oxides, oxysalts and halides of mono- and divalent Cu in our tests, each left out of the fit of its elements' energies, it missed measured formation enthalpies by 0.02 eV per atom on average. Its competing phases and elements may have used any of our builds. Put on one zero, their energies agreed within 0.13 meV per atom in nine of ten, but about one magnetic run in fifty ended in another state."}, "notes": ["A learned potential took the relaxation's first steps, and DFT finished it. No distortion of lower symmetry was looked for, except any that an order of spins or orbitals brings, so the crystal may be unstable against one.", "The values with spin–orbit coupling rest on a further run, with no atom moved and the spins started along c. All the others leave it out.", "The hull is built from a list of measured and predicted phases of these elements, in the same method. Most of those were relaxed by a learned potential and then loosely by DFT, which in a few left the potential's cell as it was.", "The energies of the metals with a U, and of O₂, F₂ and Cl₂, each have a shift that is fitted to measured formation enthalpies.", "The formation energy is relative to bcc Rb, Cu's fitted energy, solid I₂ and Cl₂'s fitted energy.", "Our list of phases has no other structure of this formula, so none was compared.", "Its gap is called direct or indirect in the zone of the magnetic cell, which is twice as large as the crystal's primitive cell and folds its bands.", "In our tests on five chlorides and bromides, the gap in r²SCAN with a U was up to 1.5 eV too narrow.", "With spin–orbit coupling a gap in r²SCAN+U+rVV10 is usually too narrow, so it needn't be nearer the real one than the gap without.", "r²SCAN+U+rVV10 can choose the wrong magnetic order, or give one to a crystal that really has none."], "caution": "Some of these results are doubtful; see the notes after them.", "structure": {"cell": {"a": 17.135, "b": 7.325, "c": 7.326}, "sites": [["Rb", "8d", 0.3756, 0, 0], ["Cu", "4a", 0, 0, 0], ["I", "8d", 0.1601, 0, 0], ["Cl", "8f", 0, 0.2171, 0.2172]], "relaxed_in": "r²SCAN+U+rVV10 (U = 3 eV on Cu)", "before_relaxation": {"source": "a calculated one, made by putting other elements into a structure from the Materials Project or the Crystallography Open Database and relaxing it with the learned potential PET-OMat", "space_group": "Cmce", "cell": {"a": 17.615, "b": 7.602, "c": 7.604}, "sites": [["Rb", "8d", 0.3765, 0, 0], ["Cu", "4a", 0, 0, 0], ["I", "8d", 0.1574, 0, 0], ["Cl", "8f", 0, 0.2087, 0.2091]]}}, "values": {"formation_energy_eV_per_atom": -1.364, "energy_above_hull_meV_per_atom": 21, "band_gap_eV": 0.96, "gap_is_direct": false, "least_direct_gap_eV": 0.99, "density_g_per_cm3": 4.04, "volume_Å3_per_atom": 32.84, "magnetic_order": "antiferromagnetic", "kind_of_order_is_decided_in_this_method": true, "net_moment_μB_per_formula_unit": 0.0, "formation_energy_with_spin_orbit_eV_per_atom": -1.36, "band_gap_with_spin_orbit_eV": 0.86, "dimensions_of_bonding": 3, "is_polar": false, "nearest_neighbours_Å": {"Cu–Cl": 2.25, "Cu–I": 2.74, "Rb–Cl": 3.37}, "neighbours": {"Rb": "4 Cl at 3.37 Å and 5 I (1 at 3.69 and 4 at 3.71 Å)", "Cu": "4 Cl (2 at 2.25 and 2 at 2.93 Å, the nearest two 180° apart) and 2 I at 2.74 Å [CuCl₄I₂ octahedron, uneven bonds]", "I": "1 Cu at 2.74 Å and 5 Rb (1 at 3.69 and 4 at 3.71 Å)", "Cl": "2 Cu at 2.25 and 2.93 Å (180° apart) and 4 Rb at 3.37 Å"}, "lowest_mixture_of_other_formulas": [{"formula": "RbCl", "space_group": "Pm-3m", "share_of_atoms": 0.391, "formation_energy_eV_per_atom": -2.226, "structure_is_from": "the Materials Project"}, {"formula": "Cu4I5", "space_group": "I-4", "share_of_atoms": 0.271, "formation_energy_eV_per_atom": -0.343, "structure_is_from": "OQMD"}, {"formula": "RbI3", "space_group": "Pnma", "share_of_atoms": 0.18, "formation_energy_eV_per_atom": -0.905, "structure_is_from": "the Materials Project"}, {"formula": "Rb2CuCl4", "space_group": "Cmce", "share_of_atoms": 0.158, "formation_energy_eV_per_atom": -1.635, "structure_is_from": "the Materials Project"}], "energy_above_that_mixture_meV_per_atom": 21}, "notes_on_the_results": {"notes": ["Through its 2 I and 4 Cl, Cu shares corners with 4 Cu (Cu–Cl–Cu 180°). That count leaves out Rb.", "The RbCl in the mixture lies 5 meV per atom below its usual form, which is in space group Fm-3m (COD 9009736).", "Occupations of the d shells' natural orbitals, out of 1 for each spin, with U = 3 eV on Cu: Cu, majority 1.00 × 4, 0.99 and minority 1.00 × 3, 0.99, 0.59.", "The electrons with a U may settle in several states, and this is the lowest that a search found in this cell.", "Its band edges weren't searched for again with spin–orbit coupling, so its gap with that may be too wide."]}, "run_times": {"relaxation_and_ground_state": ["The learned potential PET-MAD, first guess at the structure, which DFT may not use (14 atoms): 13 s on 4 vCPUs (AMD EPYC).", "r²SCAN+U+rVV10 single point, 5 runs: from 24 s (14 atoms, 48 k-points, light settings) to 48 s (14 atoms, 3×3×3 k-mesh, spin-polarised) on 4 vCPUs (Intel Xeon), summing to 3.0 min.", "r²SCAN+U+rVV10 single point, 13 runs (spin-polarised): from 12 s (14 atoms, 48 k-points, light settings) to 58 s (28 atoms, 24 k-points, light settings) on 16 vCPUs, summing to 5.9 min.", "r²SCAN+U+rVV10 search for the lowest filling of the orbitals, 2 runs (spin-polarised, light settings): 1.7 min (28 atoms, 4 k-points) and 2.4 min (14 atoms, 6 k-points) on 4 vCPUs (Intel Xeon).", "r²SCAN+U+rVV10 relaxation (14 atoms, 36 k-points, spin-polarised, 5 steps): 25 s on 16 vCPUs (Intel Xeon).", "r²SCAN+U+rVV10 single point with band energies, 4 runs (28 atoms, spin-polarised): from 43 s (18 k-points, bands at 15 k-points) to 2.5 min (48 k-points, bands at 57 k-points) on 16 vCPUs (Intel Xeon), summing to 6.5 min.", "r²SCAN+U+rVV10+SOC single point with band energies (28 atoms, 18 k-points, bands at 15 k-points): 2.4 min on 16 vCPUs (Intel Xeon).", "Together these used 4.5 vCPU-hours."]}}